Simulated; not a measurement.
{"formula": "C4H6N4O", "space_group": "P2_1/c", "property": "band gap under pressure", "method": {"name": "r²SCAN+rVV10, from cells of slightly less and more volume with the shape and atoms relaxed, at 0 K", "program": "dft", "known_error": "In our tests of r²SCAN on nine mostly stiff crystals without moments, the gap's dE/d ln V was on average 1.0 eV from the measured one and its dE/dP 7 meV per GPa, though a soft crystal's error per GPa can be many times that."}, "notes": ["Its molecules, chains or layers are only weakly bound to one another, so the modulus, and any slope per GPa, is rough.", "The remaining notes are on the crystal's structure and ground state.", "In a crystal of molecules, the gap in r²SCAN+rVV10 was typically 35 to 45% narrower than by G₀W₀ in our tests."], "caution": "The crystal's structure or ground state is in some doubt; see the notes after the results.", "structure": {"cell": {"a": 5.002, "b": 13.117, "c": 8.495, "beta": 96.86}, "sites": [["C", "4e", 0.0549, 0.1072, 0.3567], ["C", "4e", 0.1405, 0.148, 0.5048], ["C", "4e", 0.1701, 0.6514, 0.242], ["C", "4e", 0.2056, 0.0297, 0.2967], ["H", "4e", 0.0728, 0.1118, 1.0029], ["H", "4e", 0.2134, 0.1328, 0.8335], ["H", "4e", 0.2384, 0.0184, 0.9198], ["H", "4e", 0.2648, 0.751, 0.0697], ["H", "4e", 0.4127, 0.1157, 0.0078], ["H", "4e", 0.461, 0.7405, 0.7528], ["O", "4e", 0.2291, 0.6233, 0.3854], ["N", "4e", 0.2071, 0.1869, 0.6266], ["N", "4e", 0.2339, 0.0958, 0.9417], ["N", "4e", 0.3149, 0.7233, 0.1804], ["N", "4e", 0.3252, 0.5343, 0.741]], "relaxed_in": "r²SCAN+rVV10", "starting_structure": "a measured one from the Crystallography Open Database"}, "values": {"gap_slope_with_pressure_meV_per_GPa": -67.3, "gap_slope_with_log_volume_eV": 1.38, "least_direct_gap_slope_with_log_volume_eV": 1.0, "hydrostatic_bulk_modulus_GPa": 20.5}, "ground_state": {"method": "r²SCAN+rVV10", "program": "dft", "energy_above_hull_meV_per_atom": 158, "band_gap_eV": 4.05, "magnetic_order": "none"}, "notes_on_the_results": {"notes": ["With 2% less and more volume (steps of 0.02 in ln V), and the shape and atoms relaxed, the pressure changes by +0.44 and −0.38 GPa, which is a bulk modulus of 20.5 GPa. Each 1% of volume changes a by 0.30%, b by 0.45% and c by 0.29%, and the angles too.", "The r²SCAN+rVV10 gap changes by −31 meV when squeezed and by +24 meV when stretched, so dE/d ln V is 1.38 eV and dE/dP is −67.3 meV per GPa.", "The least direct gap changes by −20 meV when squeezed and by +20 meV when stretched, so its dE/d ln V is 1.00 eV and its dE/dP is −48.9 meV per GPa.", "The remaining notes are on the crystal's structure and ground state.", "Another structure of this formula, a measured one (COD 2018079) in space group P2_1/c too, made of separate C₄H₆ON₄ molecules, lies 97 meV per atom below the crystal."]}, "run_times": {"this_property": ["r²SCAN+rVV10 relaxation in a fixed cell, 9 runs (60 atoms, 72 k-points): from 23 s (1 step) to 89 s (7 steps) on 16 vCPUs (Intel Xeon), summing to 7.8 min.", "r²SCAN+rVV10 single point with band energies, 3 runs (60 atoms, 20 k-points): from 13 s (bands at 28 k-points) to 25 s (bands at 34 k-points) on 16 vCPUs (Intel Xeon), summing to 53 s.", "Together these used 2.3 vCPU-hours."]}}